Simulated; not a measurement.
{"formula": "C14H11ClF3N", "space_group": "P-1", "property": "band gap", "method": {"name": "HSE06, without phonons or spin–orbit coupling, but for the values that name the coupling", "program": "dft", "known_error": ""}, "notes": ["Coordinates of k are in the reciprocal axes of the conventional cell."], "structure": {"cell": {"a": 4.919, "b": 7.336, "c": 16.857, "alpha": 91.68, "beta": 91.49, "gamma": 93.91}, "sites": [["C", "2i", 0.0345, 0.2205, 0.31], ["C", "2i", 0.0253, 0.4267, 0.6319], ["C", "2i", 0.0707, 0.5756, 0.1095], ["C", "2i", 0.0617, 0.9471, 0.1274], ["C", "2i", 0.1202, 0.3315, 0.9306], ["C", "2i", 0.1575, 0.4656, 0.4054], ["C", "2i", 0.1458, 0.6717, 0.7276], ["C", "2i", 0.1856, 0.2884, 0.3767], ["C", "2i", 0.1822, 0.4936, 0.6985], ["C", "2i", 0.2545, 0.8599, 0.1696], ["C", "2i", 0.2618, 0.6693, 0.1619], ["C", "2i", 0.3655, 0.1668, 0.4205], ["C", "2i", 0.3758, 0.3791, 0.7357], ["C", "2i", 0.4559, 0.5637, 0.203], ["H", "2i", 0.057, 0.0823, 0.2879], ["H", "2i", 0.0454, 0.0932, 0.1288], ["H", "2i", 0.0668, 0.4286, 0.101], ["H", "2i", 0.0484, 0.289, 0.6089], ["H", "2i", 0.2761, 0.5191, 0.4569], ["H", "2i", 0.2662, 0.079, 0.95], ["H", "2i", 0.2578, 0.7259, 0.7805], ["H", "2i", 0.2766, 0.3958, 0.9703], ["H", "2i", 0.4035, 0.9421, 0.206], ["H", "2i", 0.3819, 0.2415, 0.7101], ["H", "2i", 0.4606, 0.4248, 0.1792], ["N", "2i", 0.1212, 0.1495, 0.9204], ["Cl", "2i", 0.4147, 0.7861, 0.937], ["F", "2i", 0.2399, 0.0928, 0.4835], ["F", "2i", 0.4388, 0.0253, 0.3745], ["F", "2i", 0.4032, 0.7436, 0.5507]], "relaxed_in": "r²SCAN+rVV10", "starting_structure": "a measured one from the Crystallography Open Database"}, "values": {"band_gap_eV": 2.9, "gap_type": "indirect", "valence_top_at": "zone-boundary point k = (0.5, 0, −0.5)", "conduction_bottom_at": "Γ", "least_direct_gap_eV": 3.04, "least_direct_gap_at": "Γ", "band_gap_with_spin_orbit_eV": 2.9}, "ground_state": {"method": "r²SCAN+rVV10", "program": "dft", "energy_above_hull_meV_per_atom": 221, "band_gap_eV": 2.2, "magnetic_order": "none"}, "notes_on_the_results": {"notes": ["Spin–orbit coupling doesn't change the gap in r²SCAN on this structure, and so is taken not to change HSE06's.", "The remaining notes are on the crystal's structure and ground state.", "Its volume ends 5% smaller than in the measured structure from which it began. The calculation leaves out thermal and zero-point expansion."]}, "run_times": {"this_property": ["HSE06 single point with band energies (60 atoms, 18 k-points, bands at 8 k-points): 57 s on 32 vCPUs (Intel Xeon).", "r²SCAN single point, 2 runs (60 atoms): 12 s (18 k-points) and 17 s (70 k-points) on 16 vCPUs.", "r²SCAN single point with band energies, 3 runs (60 atoms, 18 k-points): from 14 s (bands at 67 k-points) to 34 s (bands at 37 k-points) on 16 vCPUs, summing to 65 s.", "r²SCAN+SOC single point with band energies (60 atoms, 18 k-points, with a search for the band edges over many further k-points): 34 s on 16 vCPUs (AMD EPYC).", "Together these used 65 vCPU-minutes.", "Of these, the runs added for a study of the band edges with spin–orbit coupling (methods run: r²SCAN, r²SCAN+SOC) used 34 vCPU-minutes.", "A calculation may also rest on runs that weren't added for it."]}}